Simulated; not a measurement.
{"formula": "InPS4", "space_group": "I-4", "property": "relaxed structure and ground state", "method": {"name": "LAK", "program": "VASP 6.6.1", "in_general": "The crystal is relaxed with density functional theory in VASP, a plane-wave PAW code, using LAK, a meta-GGA functional, with spin. DFT starts from a learned potential's guess (PET-MAD or PET-OMat) where that lies near the starting structure, and from the starting structure too where the guess goes far. A few collinear magnetic orders are tried wherever a moment survives, and the relaxation keeps the starting symmetry unless such an order lowers it. All this is at 0 K, for perfectly ordered crystals, without zero-point energy, spin–orbit coupling, a Hubbard U or long-range dispersion forces. VASP gives the energies, forces and stresses, and our own optimiser moves the atoms and the cell, with the stress corrected for the finite cutoff."}, "structure": {"cell": {"a": 5.763, "c": 9.219}, "sites": [["In", "2a", 0, 0, 0], ["P", "2c", 0, 0.5, 0.25], ["S", "8g", 0.1934, 0.2698, 0.3686]], "relaxed_in": "LAK", "starting_structure": "a measured one from the Crystallography Open Database", "before_relaxation": {"space_group": "I-4", "cell": {"a": 5.623, "c": 9.058}, "sites": [["In", "2a", 0, 0, 0], ["P", "2c", 0, 0.5, 0.25], ["S", "8g", 0.1943, 0.2611, 0.3698]]}}, "values": {"volume_Å3_per_atom": 25.51, "density_g_per_cm3": 2.97, "formation_energy_eV_per_atom": -0.549, "band_gap_eV": 3.06, "least_direct_gap_eV": 3.11, "magnetic_order": "none"}, "measured": ["Measured at an unlisted temperature: a = 5.623 Å and c = 9.058 Å (Diehl and Carpentier, Acta Crystallographica B 34, 1097, 1978; COD 2106498). The relaxed volume is 6.9% larger. In the measured cell, the relaxed fractional coordinates put every atom within 0.05 Å of its measured place."], "notes_on_the_results": {"notes": ["Relaxed InPS₄: space group I-4, 6 atoms in the primitive cell, 25.51 Å³ per atom, 2.97 g/cm³", "Neighbours: In has 4 S at 2.52 Å [InS₄ tetrahedron, angles 103 to 123°]. P has 4 S at 2.05 Å. S has 1 P at 2.05 Å and 1 In at 2.52 Å (P–S–In 107°).", "Formation energy: −0.549 eV per atom, from tetragonal In (space group I4/mmm), black P (space group Cmce; measured enthalpies start from red P or else from white P, which lies higher) and orthorhombic S₈ (space group Fddd).", "Magnetism: no moments survive from a start with parallel spins.", "Band gap (LAK): 3.06 eV, indirect, from the zone-boundary point k = (0.5, 0.5, 0) to Γ. The least direct gap is 3.11 eV, at the zone-boundary point k = (0.5, 0.5, 0). Here k is in the reciprocal axes of the conventional cell."]}, "run_times": {"this_calculation": ["VASP, LAK single point, 2 runs (6 atoms): 72 s (32 k-points, spin-polarised, light settings) and 83 s (5×5×5 k-mesh) on 4 vCPUs (AMD EPYC).", "The learned potential PET-OMat, finite-difference Hessian to precondition DFT's relaxation (6 atoms): 12 s on 4 vCPUs (Intel Xeon).", "VASP, LAK relaxation (6 atoms, 32 k-points, 4 steps): 2.9 min on 4 vCPUs (AMD EPYC).", "VASP, LAK single point with band energies (6 atoms, 4×4×4 k-mesh, bands at 94 k-points): 4.7 min on 4 vCPUs (AMD EPYC).", "Together these used 41 vCPU-minutes."]}}